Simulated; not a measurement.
{"material": "amorphous Ga₀.₉Sr₀.₁O₁.₄₅ on GaN", "family": "amorphous insulators on GaN and silicon carbide", "design": {"channel": "GaN", "host": "Ga", "guest": "Sr", "share": 0.1, "nitrogen": 0}, "what": "one cell of amorphous Ga₀.₉Sr₀.₁O₁.₄₅", "formula": "Ga44Sr5O71", "method": "Quenched from the melt with the learned potential PET-MAD, which also gave the vibrations, and relaxed with its cell in r²SCAN (our DFT code). The gap with vibrations is from one snapshot, so its difference from the gap at rest is noisy. A gap is at Γ. It passes over one filled level for every 20 anions, and up to as many empty ones that are spread over fewer than ten atoms. The optical permittivity is from r²SCAN in VASP.", "check_against_measurements": {"summary": "Barriers for holes were compared with 18 photoemission values from three groups, mostly of simple oxides on GaN. A change of insulator within one group's values was 0.63 eV off, against 1.03 eV for predicting no change, but among the metal oxides alone it was hardly better than predicting no change. Barriers for electrons failed the same check (1.6 eV off, no better than no change), and oxynitrides, the interface's own dipole and the other properties are unchecked.", "properties": {"barrier for holes": {"bar": "missed, with an error in a change of 0.63 eV, where 0.5 was allowed and predicting no change gives 1.03", "least_change_taken_as_resolved": "0.65 eV"}}, "failed": {"barrier for electrons": "an error in a change of 1.63 eV, against a bar of 0.50 and 1.60 for predicting no change"}}, "known_limit": "Against 12 measured cases on GaN and SiC, ten of this method's conduction edges were within about 0.8 eV, as often high as low. MgO's was about 3 eV too low, and that of an oxide of Al and Ti 1.5 eV too high. So a change in the barrier for electrons between insulators was no better than predicting none.", "caveats": ["By our own rule, a cell is partly crystallised if its cations' strongest Bragg peak is over half a perfect crystal's. Glassy ones have 0.15 to 0.4 of it, and some lie between.", "The hybrid's gaps of these glasses can miss those of real films by about 2 eV either way. Silica's is 9.9 eV against a measured 8.9 (Afanas'ev and Stesmans, 2000), and MgO's barriers on GaN are 2.3 eV for holes and 0.1 for electrons, against a measured 1.2 and 2.8 (Supardan and colleagues, 2019)."], "quench_ps": 13.8, "partly_crystallised": false, "density_g_cm3": 5.037, "optical_permittivity_zz": 3.437, "gap_ev": {"r2scan": 2.713, "hse06": 3.853, "dielectric_dependent_pbe0": 4.997, "dielectric_dependent_pbe0_with_vibrations": 4.73}, "cations": {"Ga": {"anions_around": 4.364, "median_bond_angstrom": 1.888}, "Sr": {"anions_around": 7.8, "median_bond_angstrom": 2.677}}, "largest_force_left_ev_angstrom": 0.024, "structure_from_learned_potential": {"lattice_angstrom": [[11.58, 0.0, 0.0], [0.0, 11.58, 0.0], [0.0, 0.0, 11.58]], "sites_fractional": [["O", 0.7488, 0.9344, 0.6827], ["O", 0.6848, 0.7185, 0.5367], ["O", 0.9518, 0.8632, 0.8491], ["O", 0.6629, 0.9542, 0.4756], ["O", 0.4313, 0.4545, 0.3336], ["O", 0.1354, 0.9979, 0.0642], ["O", 0.3064, 0.7607, 0.7012], ["Ga", 0.7053, 0.6064, 0.4211], ["Sr", 0.9642, 0.4506, 0.7326], ["O", 0.0783, 0.283, 0.8242], ["O", 0.0941, 0.6516, 0.5364], ["O", 0.0647, 0.0588, 0.7988], ["O", 0.6461, 0.3688, 0.7404], ["O", 0.6283, 0.5111, 0.5343], ["Ga", 0.0874, 0.1518, 0.1147], ["O", 0.3111, 0.9586, 0.2435], ["Ga", 0.2924, 0.9665, 0.0813], ["Ga", 0.2192, 0.0641, 0.5014], ["Sr", 0.2344, 0.4435, 0.207], ["Ga", 0.9459, 0.1148, 0.3774], ["O", 0.7329, 0.7567, 0.3118], ["Ga", 0.3925, 0.4361, 0.4821], ["Ga", 0.3246, 0.8345, 0.3494], ["Ga", 0.9164, 0.318, 0.2121], ["Ga", 0.952, 0.5897, 0.1995], ["Sr", 0.6268, 0.9838, 0.2654], ["Ga", 0.9602, 0.6891, 0.46], ["O", 0.4405, 0.378, 0.861], ["O", 0.5949, 0.2669, 0.4507], ["Ga", 0.1472, 0.3038, 0.5023], ["Ga", 0.6089, 0.0042, 0.6293], ["Ga", 0.8234, 0.9337, 0.5247], ["O", 0.4482, 0.3437, 0.595], ["O", 0.2256, 0.2665, 0.6346], ["Ga", 0.9017, 0.4052, 0.4436], ["Sr", 0.5985, 0.325, 0.2512], ["Ga", 0.3645, 0.9241, 0.6408], ["O", 0.23, 0.4327, 0.4406], ["O", 0.5864, 0.7469, 0.0899], ["O", 0.88, 0.2639, 0.3603], ["Ga", 0.314, 0.8044, 0.865], ["O", 0.1076, 0.5255, 0.8763], ["Ga", 0.6721, 0.6131, 0.6583], ["O", 0.7273, 0.7756, 0.9066], ["O", 0.8471, 0.2213, 0.7657], ["Ga", 0.6884, 0.6681, 0.182], ["O", 0.3991, 0.5956, 0.1551], ["O", 0.2681, 0.3966, 0.0071], ["O", 0.3231, 0.2029, 0.8209], ["Ga", 0.1776, 0.1649, 0.7524], ["Ga", 0.5659, 0.4673, 0.8378], ["O", 0.9606, 0.1252, 0.2117], ["Ga", 0.8377, 0.0615, 0.0868], ["Ga", 0.782, 0.6214, 0.9176], ["O", 0.3725, 0.5909, 0.5325], ["O", 0.757, 0.0044, 0.9412], ["O", 0.0966, 0.1518, 0.4429], ["O", 0.3959, 0.9348, 0.8036], ["Ga", 0.8208, 0.1975, 0.6088], ["O", 0.8056, 0.9046, 0.1343], ["O", 0.6687, 0.1564, 0.6504], ["Ga", 0.0401, 0.4532, 0.9991], ["Ga", 0.3311, 0.1251, 0.2727], ["O", 0.4851, 0.1281, 0.3071], ["O", 0.2223, 0.2036, 0.1923], ["O", 0.3481, 0.0977, 0.0098], ["O", 0.965, 0.4577, 0.2944], ["Ga", 0.4355, 0.6997, 0.0493], ["Ga", 0.8651, 0.8392, 0.2668], ["O", 0.0202, 0.3812, 0.5434], ["O", 0.357, 0.8358, 0.0238], ["O", 0.0292, 0.3152, 0.0925], ["O", 0.2271, 0.0254, 0.654], ["O", 0.6581, 0.5157, 0.9592], ["Ga", 0.9674, 0.1773, 0.8548], ["O", 0.6182, 0.5695, 0.2888], ["O", 0.7164, 0.1391, 0.1539], ["Ga", 0.4739, 0.1691, 0.4703], ["O", 0.7168, 0.2568, 0.954], ["Ga", 0.6796, 0.2212, 0.8026], ["O", 0.5104, 0.8562, 0.6216], ["O", 0.2769, 0.6798, 0.3392], ["Ga", 0.8042, 0.8999, 0.8276], ["O", 0.4814, 0.7772, 0.3581], ["O", 0.9713, 0.7212, 0.298], ["O", 0.9623, 0.1059, 0.9956], ["Ga", 0.2216, 0.5998, 0.4683], ["O", 0.7934, 0.5976, 0.7556], ["Ga", 0.0637, 0.9506, 0.9235], ["O", 0.8924, 0.0828, 0.5356], ["O", 0.3633, 0.6457, 0.9101], ["Ga", 0.3751, 0.2806, 0.9837], ["O", 0.5354, 0.5973, 0.7436], ["Ga", 0.6704, 0.8805, 0.0197], ["O", 0.1662, 0.8415, 0.8765], ["O", 0.5607, 0.9855, 0.0648], ["O", 0.296, 0.4934, 0.735], ["O", 0.5006, 0.2605, 0.0771], ["O", 0.0776, 0.5573, 0.1141], ["O", 0.8852, 0.4756, 0.9408], ["O", 0.5614, 0.1294, 0.8668], ["Ga", 0.3512, 0.3379, 0.7228], ["Ga", 0.6321, 0.3554, 0.5772], ["Ga", 0.4498, 0.6126, 0.3024], ["Ga", 0.3844, 0.6224, 0.691], ["O", 0.2807, 0.9118, 0.4801], ["Ga", 0.7617, 0.3957, 0.0079], ["O", 0.8231, 0.6356, 0.1056], ["O", 0.3131, 0.1754, 0.4311], ["Ga", 0.574, 0.8166, 0.4847], ["O", 0.4622, 0.0666, 0.5918], ["O", 0.7977, 0.3469, 0.5617], ["Sr", 0.0886, 0.828, 0.6846], ["Ga", 0.416, 0.073, 0.868], ["Ga", 0.2632, 0.5125, 0.8943], ["O", 0.8548, 0.5662, 0.4618], ["O", 0.7815, 0.3845, 0.1612], ["Ga", 0.6054, 0.1423, 0.0302], ["O", 0.8761, 0.9636, 0.3623], ["O", 0.9249, 0.8152, 0.5459]]}, "structure_after_r2scan": {"lattice_angstrom": [[11.733, -0.23, -0.376], [-0.23, 10.933, 0.217], [-0.376, 0.217, 11.952]], "sites_fractional": [["O", 0.7481, 0.9247, 0.6816], ["O", 0.6868, 0.7339, 0.5291], ["O", 0.9438, 0.8341, 0.8648], ["O", 0.6462, 0.9648, 0.4778], ["O", 0.4222, 0.4472, 0.3446], ["O", 0.1355, 0.9992, 0.0533], ["O", 0.2973, 0.7559, 0.7026], ["Ga", 0.7044, 0.615, 0.4216], ["Sr", 0.9686, 0.45, 0.7315], ["O", 0.092, 0.2753, 0.7976], ["O", 0.0892, 0.646, 0.5434], ["O", 0.057, 0.0396, 0.8015], ["O", 0.6495, 0.3708, 0.7441], ["O", 0.6205, 0.5185, 0.5309], ["Ga", 0.0873, 0.1668, 0.1138], ["O", 0.3062, 0.9512, 0.2345], ["Ga", 0.2897, 0.9694, 0.0766], ["Ga", 0.2181, 0.0616, 0.4977], ["Sr", 0.2297, 0.4548, 0.2106], ["Ga", 0.9344, 0.118, 0.3825], ["O", 0.7281, 0.759, 0.3079], ["Ga", 0.3807, 0.4332, 0.4862], ["Ga", 0.3112, 0.8246, 0.345], ["Ga", 0.9278, 0.3237, 0.2166], ["Ga", 0.9664, 0.6034, 0.2155], ["Sr", 0.6254, 0.97, 0.2575], ["Ga", 0.9621, 0.6972, 0.4616], ["O", 0.4394, 0.3673, 0.8657], ["O", 0.5851, 0.2664, 0.4608], ["Ga", 0.1312, 0.3039, 0.5032], ["Ga", 0.6055, 0.9954, 0.6325], ["Ga", 0.8077, 0.9282, 0.5248], ["O", 0.4466, 0.3519, 0.6068], ["O", 0.2257, 0.2492, 0.618], ["Ga", 0.8937, 0.404, 0.4456], ["Sr", 0.6302, 0.3093, 0.2671], ["Ga", 0.3614, 0.9132, 0.6404], ["O", 0.219, 0.4294, 0.439], ["O", 0.5945, 0.7398, 0.0893], ["O", 0.8591, 0.2667, 0.3569], ["Ga", 0.3179, 0.8002, 0.8638], ["O", 0.113, 0.5293, 0.8826], ["Ga", 0.6625, 0.6215, 0.6514], ["O", 0.7173, 0.7773, 0.9004], ["O", 0.8549, 0.2252, 0.7684], ["Ga", 0.6969, 0.6558, 0.1829], ["O", 0.3921, 0.6074, 0.1647], ["O", 0.2831, 0.3973, 0.0174], ["O", 0.3183, 0.1785, 0.8004], ["Ga", 0.1727, 0.1439, 0.7366], ["Ga", 0.5647, 0.4609, 0.8348], ["O", 0.9693, 0.1475, 0.2174], ["Ga", 0.8385, 0.0777, 0.0742], ["Ga", 0.7829, 0.6282, 0.8923], ["O", 0.3587, 0.5946, 0.5347], ["O", 0.7667, 0.0125, 0.9291], ["O", 0.0893, 0.1473, 0.4396], ["O", 0.406, 0.9301, 0.8009], ["Ga", 0.8172, 0.197, 0.6159], ["O", 0.8136, 0.9102, 0.126], ["O", 0.6692, 0.1523, 0.6626], ["Ga", 0.0376, 0.493, 0.0079], ["Ga", 0.3307, 0.119, 0.2725], ["O", 0.4857, 0.1142, 0.3085], ["O", 0.2302, 0.205, 0.1836], ["O", 0.3616, 0.1073, 0.0081], ["O", 0.9845, 0.4601, 0.3067], ["Ga", 0.4394, 0.7028, 0.0518], ["Ga", 0.8617, 0.845, 0.2637], ["O", 0.0085, 0.3713, 0.5505], ["O", 0.3611, 0.8437, 0.0197], ["O", 0.0397, 0.3442, 0.1004], ["O", 0.2131, 0.0025, 0.6439], ["O", 0.6645, 0.5185, 0.9488], ["Ga", 0.9812, 0.1741, 0.8518], ["O", 0.6236, 0.5532, 0.2887], ["O", 0.726, 0.1395, 0.1544], ["Ga", 0.4733, 0.151, 0.4631], ["O", 0.7378, 0.2564, 0.9575], ["Ga", 0.693, 0.2164, 0.81], ["O", 0.5048, 0.8363, 0.6219], ["O", 0.2367, 0.6774, 0.3347], ["Ga", 0.8073, 0.8999, 0.8263], ["O", 0.4711, 0.7657, 0.3581], ["O", 0.9782, 0.7418, 0.3098], ["O", 0.9662, 0.1337, 0.0], ["Ga", 0.2077, 0.5999, 0.4681], ["O", 0.7922, 0.6111, 0.7406], ["Ga", 0.0678, 0.9238, 0.9259], ["O", 0.8827, 0.0854, 0.5384], ["O", 0.373, 0.6425, 0.9138], ["Ga", 0.3912, 0.2859, 0.0038], ["O", 0.5328, 0.5961, 0.7364], ["Ga", 0.6795, 0.8802, 0.0144], ["O", 0.1704, 0.8252, 0.8762], ["O", 0.573, 0.9845, 0.0548], ["O", 0.2898, 0.4846, 0.7402], ["O", 0.5261, 0.2755, 0.0865], ["O", 0.0795, 0.5955, 0.1204], ["O", 0.8868, 0.5009, 0.9401], ["O", 0.5629, 0.1442, 0.8739], ["Ga", 0.3487, 0.326, 0.7224], ["Ga", 0.6239, 0.3539, 0.5856], ["Ga", 0.4684, 0.6002, 0.299], ["Ga", 0.38, 0.6191, 0.6871], ["O", 0.2882, 0.9093, 0.4718], ["Ga", 0.7707, 0.4062, 0.0117], ["O", 0.8354, 0.6472, 0.1311], ["O", 0.3154, 0.1684, 0.4209], ["Ga", 0.5567, 0.8158, 0.485], ["O", 0.4585, 0.0588, 0.5945], ["O", 0.7886, 0.3517, 0.5618], ["Sr", 0.0804, 0.8168, 0.6907], ["Ga", 0.4217, 0.073, 0.8705], ["Ga", 0.2665, 0.5027, 0.8943], ["O", 0.8519, 0.5687, 0.4482], ["O", 0.7951, 0.3946, 0.1601], ["Ga", 0.6131, 0.1539, 0.0316], ["O", 0.852, 0.9703, 0.3607], ["O", 0.9215, 0.8191, 0.5464]]}, "run_times": ["r²SCAN and HSE06 on the channel's crystal in our DFT code (4 atoms): 11 s on 16 vCPUs (Intel Xeon).", "melt, quench and vibrations of the glass with PET-MAD, 6 runs (120 atoms): 3,302 to 3,759 s each on 4 vCPUs (AMD EPYC).", "r²SCAN relaxation of the glass in our DFT code, 6 runs (120 atoms): 122 to 417 s each on 16 vCPUs (AMD EPYC, Intel Xeon).", "levels of the glass in our DFT code, once with HSE06 and twice with dielectric-dependent PBE0, 6 runs (120 atoms): 398 to 7,417 s each on 16 vCPUs (AMD EPYC, Intel Xeon).", "melt and quench of the insulator on the channel with PET-MAD, 10 runs (302 atoms): 1,007 to 2,652 s each on 16 vCPUs (AMD EPYC, Intel Xeon).", "r²SCAN relaxation of the stack in our DFT code, 10 runs (392 atoms): 296 to 719 s each on 16 vCPUs (AMD EPYC, Intel Xeon)."]}